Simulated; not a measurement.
{"formula": "MgCd3Te4", "space_group": "Amm2", "property": "piezoelectric response", "method": {"name": "r²SCAN+rVV10, from the Berry phases and stresses of strained cells, the Born charges and the vibrations at Γ, at 0 K, with the response to a field in r²SCAN", "program": "dft", "known_error": "In our tests of r²SCAN on three crystals like wurtzite, d₃₃ was 2 to 20% from the measured one, and a soft crystal's coefficients, or those whose electrons' and atoms' parts largely cancel, can be much further off."}, "notes": ["The coefficients are the independent ones of one domain, in Voigt's notation, with x along a and y in the plane of a and b. e is for a held strain, and d for a free crystal.", "The values leave out spin–orbit coupling.", "The remaining notes are on the crystal's structure and ground state.", "The gap in r²SCAN+rVV10 is typically 20 to 30% too narrow, by our tests.", "With spin–orbit coupling a gap in r²SCAN+rVV10 is usually too narrow, so it needn't be nearer the real one than the gap without."], "caution": "Some of these results are doubtful; see the notes after them.", "values": {"largest_longitudinal_e_C_per_m2": 0.13, "largest_longitudinal_d_pC_per_N": 3.4, "largest_shear_d_pC_per_N": 5.9, "size_of_hydrostatic_d_pC_per_N": 0.1, "largest_longitudinal_g_mV_m_per_N": 40.1, "largest_thickness_coupling_k2_percent": 0.3, "largest_shear_thickness_coupling_k2_percent": 0.8, "largest_clamped_film_e31f_C_per_m2": 0.12, "largest_harvesting_figure_GPa": 0.2, "e_C_per_m2": {"e15": 0.1, "e24": -0.11, "e31": 0.11, "e32": -0.11, "e33": -0.01}, "d_pC_per_N": {"d15": 5.5, "d24": -5.9, "d31": 3.0, "d32": -2.8, "d33": -0.3}, "elastic_constants_GPa": {"C11": 63.7, "C12": 25.3, "C13": 36.4, "C22": 63.2, "C23": 36.2, "C33": 51.9, "C44": 18.9, "C55": 19.0, "C66": 7.9}}, "structure": {"cell": {"a": 4.599, "b": 9.188, "c": 12.984}, "sites": [["Mg", "2a", 0, 0, 0], ["Cd", "2a", 0, 0, 0.4982], ["Cd", "4e", 0.5, 0.2489, 0.2491], ["Te", "2b", 0.5, 0, 0.1213], ["Te", "2b", 0.5, 0, 0.6239], ["Te", "4d", 0, 0.247, 0.8753]], "relaxed_in": "r²SCAN+rVV10", "starting_structure": "a calculated one, made by putting other elements into a structure from the Materials Project or the Crystallography Open Database and relaxing it with the learned potential PET-OMat"}, "ground_state": {"method": "r²SCAN+rVV10", "program": "dft", "energy_above_hull_meV_per_atom": 2, "magnetic_order": "none"}, "notes_on_the_results": {"notes": ["The longitudinal e is largest in size along (x, y, z) = (0.00, 0.81, 0.58), at −0.13 C/m². Of that, +0.64 comes from the electrons with the atoms held, and −0.77 from the atoms' shifts, to which the vibration at 141 cm⁻¹ (50% Cd and 50% Te, by kinetic energy) gives −0.39.", "A plate's most nearly longitudinal thickness vibration has a coupling k² of up to 0.3%, with the plate's normal along (x, y, z) = (0.00, 0.81, 0.58). Along it, the static permittivity with the cell held is 9.5, and the stiffness against stretching is 67 GPa. A shear thickness vibration's k² is up to 0.8%, with the normal along b.", "In a film that its substrate holds in the plane, the transverse coefficient e₃₁,f, which is the charge on its faces for a stretch in the plane, is up to 0.12 C/m² in size, with the film's normal along (x, y, z) = (0.00, 0.81, 0.59). The harvesting figure e₃₁,f²/ε is up to 0.2 GPa, with the normal along (x, y, z) = (0.00, 0.81, 0.59), where the film's relative permittivity is 9.5.", "In size, the largest longitudinal d is 3.4 pC/N, along (x, y, z) = (0.00, 0.81, 0.59). The largest voltage coefficient g of a plate with electrodes on its faces, which is d over the free crystal's permittivity, both along its normal, is 40.1 mV m/N, along (x, y, z) = (0.00, 0.81, 0.59). The largest shear coefficient of any cut is 5.9 pC/N in size, with the field along b, and the shear in a plane that contains the field. The hydrostatic coefficient, which is the polarisation that an equal pressure on all sides gives, is 0.1 pC/N in size. For a field along the polar axis, in whichever sense gives the larger result, the least of the three principal strain coefficients is −2.8 pC/N.", "The electrons' and the atoms' parts largely cancel, so e and the figures that follow from it are rough."]}, "run_times": {"this_property": ["r²SCAN+rVV10 finite-difference Γ-point phonons with their ground state (8 atoms, 54 k-points): 4.1 min on 16 vCPUs (AMD EPYC).", "r²SCAN DFPT permittivity and Born charges with their ground state (8 atoms, 54 k-points, 360-point k-mesh for the field's response in a reduced basis): 2.7 min on 16 vCPUs (AMD EPYC).", "r²SCAN+rVV10 single point with Berry-phase polarisation, 4 runs (8 atoms, 175 k-points): 64 to 75 s each on 4 vCPUs (AMD EPYC), summing to 4.8 min.", "r²SCAN+rVV10 single point with Berry-phase polarisation, 3 runs (8 atoms, 175 k-points): 40 to 55 s each on 16 vCPUs (AMD EPYC), summing to 2.4 min.", "Together these used 2.8 vCPU-hours."]}}